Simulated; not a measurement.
{"material": "A free film of rutile (P4₂/mnm) TiO2 with (001) faces, 10 layers of cations thick, at its crystal's own lattice, bare", "series": ["A free film of TiO2, about 1.5 nm thick, at its crystal's own lattice, bare. What changes is the phase and its face.", "A free film of a compound in the phase rutile (P4₂/mnm) with (001) faces, 10 layers of cations thick, at its crystal's own lattice, bare. What changes is the compound.", "A free film of rutile (P4₂/mnm) TiO2 with (001) faces, at its crystal's own lattice, bare. What changes is the thickness.", "A free film of rutile (P4₂/mnm) TiO2 with (001) faces, 10 layers of cations thick, bare. What changes is the strain."], "method": "Plane-wave PAW DFT in VASP 6.6.1, with static nuclei and a 600 eV cutoff, on a neutral periodic film of Ti10O20 with 14 Å of vacuum and a dipole correction. It was cut from the crystal's r²SCAN+rVV10 structure (indexed on a cell of 4.584, 4.584 and 2.951 Å at 90.0°, 90.0° and 90.0°), with a face of 4.584 × 4.584 Å at 90.0°. Energies are on a 2×2 k-mesh that is shifted off Γ. Levels are on a 4×4 one with Γ, which can miss a band's edge, and so are HSE06's energies, as differences from r²SCAN+rVV10's. One-shot HSE06 is HSE06's energy and levels on r²SCAN+rVV10's orbitals, without self-consistency. There is no vibrational energy, substrate or electrode. The learned potential PET-MAD, with an electrostatic term of ours, relaxed 138 arrangements of a face on 1 cut between the layers of cations, with the inside held, and then 14 whole films. With its steps, r²SCAN+rVV10 relaxed 1 structure. No larger cell was searched, and no other phase unless the film fell into it. Every atom was free, with no symmetry. The other functionals' values are single points on that structure and on its crystal's. Quantum ESPRESSO's are from its version 7.5, on PseudoDojo's norm-conserving files at 90 Ry. By our own marks, a film keeps its phase if at most a twentieth of its middle layers' bonds break, as few are new, and as vectors they lie within 0.35 Å of the crystal's on average. A bond that moves by over 1.2 Å counts as broken.", "known_errors": ["r²SCAN+rVV10's bare surface energies, as means over Wulff shapes, against 17 measured on oxides, nearly all by calorimetry on powders: 28% off on average (our mark is 25%), and 7 are too large in size; the changes between them are 79% off (mark 50%), and 37 of 49 go the right way. This missed our marks. The measurements disagree too: monoclinic ZrO2 has 3.45 J/m² by its heat of solution (Radha et al., 2009), and 1.93 by that of adsorbing water (Drazin and Castro, 2015).", "r²SCAN+rVV10's shifts of the outer atoms, against 18 from diffraction on TiO2, Al2O3, MgO and ZnO: 64% off on average (our mark is 40%), and 12 are too large in size; 16 of 18 have the right sign. This missed our marks.", "The crystals' ionisation energies in HSE06, one-shot or self-consistent, against 9 from photoemission on oxides and GaN: 7% off on average (our mark is 10%), and 3 are too large in size; the changes between them are 71% off (mark 50%), and 24 of 27 go the right way. This missed our marks.", "A search with twice the effort, from another seed, found a lower form, by over 0.02 J/m², in 0 of 40 bare films that keep their phase. The largest gain was 0.00 J/m², or 0% of their mean surface energy.", "The records give the forms so found, but a film with no such start may have missed as much.", "In PBEsol, Quantum ESPRESSO's energies for each area differ from VASP's by 1.1% on average, in 82 of our bare films.", "On average over the 83 of our bare TiO2 films that had both, one-shot HSE06 differs from self-consistent HSE06 by 1.2% in the energy for each area, -0.04 eV (-0.4%) in the ionisation energy and +0.40 eV (+10.1%) in the gap.", "All these functionals put the anatase, brookite and α-PbO₂-type crystals under rutile, but calorimetry has the first two 27 and 7 meV per cation over it (Ranade et al., 2002), so comparisons of TiO2's phases are biased against rutile."], "thickness_at_the_crystal's_density_nm": 1.48, "r²SCAN+rVV10_phase": "Of the 36 bonds that its middle has as cut, it has broken 0, and it has made 0 new. As vectors they lie 0.21 Å from the crystal's. The coordination there is 5.4. So it keeps its phase.", "energies": {"about": "The film's energy over that of its crystal, for the area of its two faces, so it's their mean.", "surface_energy_J_per_m2": {"r²SCAN+rVV10": 1.669, "r²SCAN": 1.435, "PBEsol": 1.312, "LDA": 1.588, "one-shot HSE06": 1.315, "PBEsol in Quantum ESPRESSO": 1.345, "spread_as_percent_of_the_main_value": 21}, "the_compound's_usual_phase": "rutile (P4₂/mnm)", "the_film's_energy_over_that_phase's_crystal_meV_per_cation": {"r²SCAN+rVV10": 437.9, "r²SCAN": 376.3, "PBEsol": 344.2, "LDA": 416.6, "one-shot HSE06": 345.0}}, "r²SCAN+rVV10_stress": {"about": "The film's stress beyond its crystal's, as the mean of its two faces. It's positive where a face would shrink, and x is along the cell's first axis.", "surface_stress_N_per_m": {"xx": 1.07, "yy": 1.07, "xy": -0.01}}, "levels_eV": {"the_top's_vacuum_over_the_bottom's": {"r²SCAN+rVV10": 0.01, "r²SCAN": 0.01, "PBEsol": 0.02, "LDA": 0.01}, "about_the_edges": "Against the vacuum beside each face. The film's own edges are its last filled and first empty levels, wherever in the film they lie. The crystal's edges are those of the bulk, placed by the mean potential at the middle layers' cations, so they leave out surface states and confinement.", "the_film's_own_edges": {"r²SCAN+rVV10": {"top": {"ionisation_energy": 6.27, "electron_affinity": 3.68}, "bottom": {"ionisation_energy": 6.3, "electron_affinity": 3.71}, "gap": 2.59}, "one-shot HSE06": {"top": {"ionisation_energy": 6.96, "electron_affinity": 2.82}, "bottom": {"ionisation_energy": 6.99, "electron_affinity": 2.84}, "gap": 4.15}}, "the_crystal's_edges": {"r²SCAN+rVV10": {"top": {"ionisation_energy": 5.95, "electron_affinity": 3.74}, "bottom": {"ionisation_energy": 5.97, "electron_affinity": 3.77}, "gap": 2.21}, "one-shot HSE06": {"top": {"ionisation_energy": 6.63, "electron_affinity": 2.82}, "bottom": {"ionisation_energy": 6.66, "electron_affinity": 2.85}, "gap": 3.81}}}, "r²SCAN+rVV10_structure": {"about": "Coordinations are Hoppe's effective ones, with their weighted bond lengths. An anion's charge is Bader's, with its hydrogens'. A face's anions are those down to 1.2 Å under its outer layer of cations.", "space_group_within_0.05_A": "P-42_1m", "its_cut_leaves_two_like_faces": true, "the_crystal": {"coordination": 6.0, "bond_A": 1.954, "bader_charge_e": 2.37, "anions": ["4 O on 3 cations at 1.95 Å, -1.18 e"]}, "layers_of_cations_from_the_top": {"coordination": [3.9, 4.8, 5.2, 5.4, 5.5, 5.5, 5.4, 5.2, 4.8, 3.9], "bond_A": [1.819, 1.925, 1.92, 1.935, 1.934, 1.935, 1.935, 1.92, 1.926, 1.82], "bader_charge_e": [2.22, 2.32, 2.32, 2.34, 2.34, 2.34, 2.34, 2.32, 2.32, 2.22]}, "spacings_between_them_A": [0.815, 2.058, 1.055, 1.881, 1.116, 1.881, 1.055, 2.056, 0.816], "their_changes_from_the_crystal's_percent": [-44.8, 39.5, -28.5, 27.5, -24.4, 27.5, -28.5, 39.4, -44.7], "each_face's_anions_and_any_foreign_ones_inside": {"top": ["2 O on 2 cations at 1.86 Å, -1.13 e", "2 O on 3 cations at 1.96 Å, -1.14 e"], "bottom": ["2 O on 2 cations at 1.86 Å, -1.13 e", "2 O on 3 cations at 1.96 Å, -1.14 e"]}, "cell_A": [[4.584, 0.0, 0.0], [0.0, 4.584, 0.0], [0.0, 0.0, 27.5]], "fractional_positions": {"O": "0.7787 0.2092 0.7453; 0.2079 0.7800 0.7453; 0.2919 0.2932 0.6879; 0.6949 0.6962 0.6879; 0.7945 0.1936 0.6365; 0.1925 0.7957 0.6365; 0.2956 0.2968 0.5801; 0.6915 0.6927 0.5801; 0.1913 0.7971 0.5279; 0.7959 0.1925 0.5279; 0.6913 0.6924 0.4721; 0.2960 0.2972 0.4721; 0.7956 0.1927 0.4200; 0.1915 0.7968 0.4200; 0.2947 0.2958 0.3635; 0.6925 0.6936 0.3635; 0.7921 0.1962 0.3121; 0.1951 0.7932 0.3121; 0.7080 0.7091 0.2547; 0.2791 0.2803 0.2547", "Ti": "0.4933 0.4948 0.7315; 0.9933 0.9948 0.7019; 0.4936 0.4947 0.6271; 0.9937 0.9947 0.5887; 0.4937 0.4950 0.5203; 0.9936 0.9950 0.4797; 0.4934 0.4947 0.4114; 0.9935 0.9946 0.3730; 0.4936 0.4948 0.2982; 0.9936 0.9948 0.2685"}}, "run_times": ["a search of the faces with the learned potential PET-MAD, 2 runs (30 atoms): 91 to 234 s each on 16 vCPUs (Intel Xeon).", "a film's PBEsol single point in Quantum ESPRESSO (30 atoms): 217 s on 16 vCPUs (AMD EPYC).", "a crystal's PBEsol single point in Quantum ESPRESSO (6 atoms): 32 s on 8 vCPUs (AMD EPYC)."]}